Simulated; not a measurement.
{"formula": "BaCdAsF", "space_group": "P4/nmm", "property": "band gap under pressure", "method": {"name": "r²SCAN, from cells of slightly less and more volume with the shape and atoms relaxed, at 0 K", "program": "dft", "known_error": "In our tests of r²SCAN on nine mostly stiff crystals without moments, the gap's dE/d ln V was on average 1.0 eV from the measured one and its dE/dP 7 meV per GPa, though a soft crystal's error per GPa can be many times that."}, "notes": ["The remaining notes are on the crystal's structure and ground state.", "The gap in r²SCAN is typically 20 to 30% too narrow, by our tests."], "caution": "Some of these results are doubtful; see the notes after them.", "structure": {"origin_choice": 2, "cell": {"a": 4.426, "c": 9.58}, "sites": [["Ba", "2c", 0.25, 0.25, 0.3467], ["Cd", "2a", 0.75, 0.25, 0], ["As", "2c", 0.25, 0.25, 0.8237], ["F", "2b", 0.75, 0.25, 0.5]], "relaxed_in": "r²SCAN", "starting_structure": "a calculated one from the Materials Project"}, "values": {"gap_slope_with_pressure_meV_per_GPa": -2.9, "gap_slope_with_log_volume_eV": 0.14, "least_direct_gap_slope_with_log_volume_eV": 0.14, "hydrostatic_bulk_modulus_GPa": 48.5}, "ground_state": {"method": "r²SCAN", "program": "dft", "energy_above_hull_meV_per_atom": 0, "band_gap_eV": 1.31, "magnetic_order": "none"}, "notes_on_the_results": {"notes": ["With 2% less and more volume (steps of 0.02 in ln V), and the shape and atoms relaxed, the pressure changes by +1.02 and −0.93 GPa, which is a bulk modulus of 48.5 GPa. Each 1% of volume changes a by 0.25% and c by 0.51%.", "The r²SCAN gap changes by −4 meV when squeezed and by +1 meV when stretched, so dE/d ln V is 0.14 eV and dE/dP is −2.9 meV per GPa. The two sides differ, so that slope is rough.", "The gap stays direct, so the least direct gap has nearly the same slope.", "A slope of under 1 eV in the volume is within the method's error, so even its sign is unsure."]}, "run_times": {"this_property": ["r²SCAN relaxation in a fixed cell, 5 runs (8 atoms, 196 k-points): from 13 s (2 steps) to 22 s (3 steps) on 4 vCPUs (AMD EPYC), summing to 89 s.", "r²SCAN single point with band energies, 3 runs (8 atoms, 75 k-points, bands at 30 k-points): 10 to 12 s each on 4 vCPUs (AMD EPYC), summing to 33 s.", "Together these used 8.1 vCPU-minutes."]}}